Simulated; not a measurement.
{"formula": "La2Ru2In", "space_group": "Immm", "property": "electric field gradients and quadrupole couplings", "method": {"name": "r²SCAN", "program": "dft", "known_error": "In our tests on 74 crystals, 83 quadrupole couplings of various elements lay typically 10% from the measured ones, and within 25% four times in five, though small ones can be far off."}, "notes": ["The gradients are for atoms at rest. Vzz is the tensor's principal value of largest size. A coupling is the size of eQVzz/h, for the isotope's tabulated quadrupole moment Q (Stone, IAEA, INDC(NDS)-0833, 2021).", "Spin–orbit coupling is left out, which can move the gradients at and beside In. In our tests it moved some heavy elements' by next to nothing, and Bi's in Bi₂Se₃ by over half."], "caution": "Some of these results are doubtful; see the notes after them.", "structure": {"cell": {"a": 4.51, "b": 5.918, "c": 8.873}, "sites": [["La", "4i", 0, 0, 0.2915], ["Ru", "4g", 0, 0.291, 0], ["In", "2b", 0, 0.5, 0.5]], "relaxed_in": "r²SCAN", "starting_structure": "a calculated one from the Alexandria database"}, "values": {"sites": {"La": {"Vzz_1e21_V_per_m2": -8.14, "asymmetry": 0.69, "isotope": "139La", "quadrupole_coupling_size_MHz": 40.6, "highest_NQR_line_MHz": 8.25}, "Ru": {"Vzz_1e21_V_per_m2": -0.99, "asymmetry": 0.36, "isotope": "101Ru", "quadrupole_coupling_size_MHz": 11.0, "highest_NQR_line_MHz": 3.21}, "In": {"Vzz_1e21_V_per_m2": 16.2, "asymmetry": 0.49, "Vzz_axis": "along c", "isotope": "115In", "quadrupole_coupling_size_MHz": 303, "highest_NQR_line_MHz": 49.5}}}, "ground_state": {"method": "r²SCAN", "program": "dft", "energy_above_hull_meV_per_atom": 73, "magnetic_order": "none"}, "notes_on_the_results": {"notes": ["By Löwdin's projections, In's p orbital along the axis of Vzz holds 0.64 electrons, and the two across it 0.77 each on average. These counts move charge from anions to cations, so they compare only between sites with like neighbours, and to about 0.03 electron. In our tests an imbalance of under 0.2 electron followed the gradient poorly.", "At La and Ru, a coarser mesh of k-points may change the gradient by up to a quarter, or by 0.04 × 10²¹ V/m² where it is small."]}, "run_times": {"this_property": ["r²SCAN single point with electric field gradients (5 atoms, 3,456 k-points): 15 s on 16 vCPUs (AMD EPYC).", "r²SCAN single point with electric field gradients (5 atoms, 1,600 k-points): 32 s on 4 vCPUs (Intel Xeon).", "r²SCAN single point (5 atoms, 756 k-points): 20 s on 4 vCPUs (AMD EPYC).", "Together these used 7.5 vCPU-minutes."]}}